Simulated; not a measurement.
{"formula": "Sc3Ru4Al", "space_group": "Pmmm", "property": "optical response and colour of a metal", "method": {"name": "r²SCAN", "program": "dft", "known_error": "In our tests on 21 metals, its reflectance near 633 nm missed the measured one by 4 percentage points in the median, but by 19 to 28 in copper, TiN and AuAl₂, and in an earlier test by 38 in VN."}, "notes": ["The spectrum is that of independent particles, without local fields or spin–orbit coupling. The free electrons' damping isn't calculated, but taken as 0.1 eV. The transitions between bands are smeared by 0.1 eV, and their lifetimes, which would smooth peaks and dips, are left out.", "A reflectance is a flat surface's at normal incidence, and the colour is that of its mirror reflection in daylight. They and ε are means over polarisations. The film is free-standing and has that mean ε, and the sunlight is AM1.5G. The sphere is far smaller than the wavelength, and a value for a range is a mean over photon energy. The dip is the lowest clear local minimum from 390 to 750 nm, and its place is only rough.", "The lowest plasmon is taken as the first energy at which ε₁ rises through zero with an ε₂ under 2, or under 5 if that zero is sharp. The strongest peak of energy loss can lie far higher. Over 8 eV ε₁ often grazes zero, so the plasmon can be many eV wide, and another zero could have counted. Its energy hasn't been tested against measurement."], "values": {"unscreened_plasma_energy_of_free_electrons_eV": 5.28, "least_unscreened_plasma_energy_over_polarisations_eV": 4.45, "polarisation_of_plasmon_and_onset": "along a", "lowest_plasmon_eV": 14.32, "interband_onset_eV": null, "reflectance_percent": {"450 nm": 43, "550 nm": 34, "633 nm": 42, "650 nm": 47}, "permittivity_at_633_nm": {"ε1": -0.86, "ε2": 6.8}, "dip_in_reflectance": {"wavelength_nm": 570, "reflectance_percent": 32}, "interband_ε2": {"0.5 eV": 100, "0.75 eV": 51, "1 eV": 25, "1.25 eV": 15, "1.5 eV": 11, "2 eV": 6.4, "3 eV": 14, "5 eV": 13}, "plasmonic_quality_−ε1/ε2_at_633_nm": 0.13, "colour_CIELAB": {"L*": 66, "a*": 5, "b*": -8, "C*": 9}, "sunlight_absorbed_by_an_opaque_piece_percent": 39, "daylight_through_a_10_nm_film_percent": 44, "width_of_hyperbolic_range_eV": 0.0, "absorption_of_a_small_sphere_in_water_um2_per_um3": {"400 to 700 nm": 17, "700 to 1350 nm": 6.8}, "mean_interband_ε2_from_800_to_2500_nm": 35}, "structure": {"cell": {"a": 3.178, "b": 4.399, "c": 8.884}, "sites": [["Sc", "1a", 0, 0, 0], ["Sc", "2r", 0, 0.5, 0.2589], ["Ru", "1f", 0.5, 0.5, 0], ["Ru", "1h", 0.5, 0.5, 0.5], ["Ru", "2s", 0.5, 0, 0.2633], ["Al", "1c", 0, 0, 0.5]], "relaxed_in": "r²SCAN", "starting_structure": "a calculated one from the Alexandria database"}, "ground_state": {"method": "r²SCAN", "program": "dft", "energy_above_hull_meV_per_atom": 11, "magnetic_order": "none"}, "notes_on_the_results": {"notes": ["The free electrons' plasma energy is 5.28 eV (6.4 along a, 4.8 along b and 4.5 along c). The plasmon is given for light polarised along a, where the crystal conducts best. That polarisation's ε₁ first rises through zero at 1.81 eV, but with an ε₂ of 7.8 that is too damped to count as a plasmon. The lowest zero that is sharp, or has little loss, is the plasmon at 14.32 eV.", "Up to 8 eV, the mean ε₂ of the transitions between bands has a local peak of 18 at 4.3 eV. For light polarised along a, the ε₂ of the transitions between bands is already over 1 at 0.3 eV, the lowest energy that is looked at, so no onset is given. A clear window, in which it stays under 1 just above the plasmon, is looked for only where the plasmon lies under 5 eV.", "At 633 nm, by axis, ε is 3.1 + 7.6i along a, −0.73 + 6.6i along b and −5.0 + 6.2i along c. Depending on the polarisation, it reflects 32% along a, 38% along b and 57% along c, a contrast of 25 points.", "Between 0.5 and 5 eV, a small sphere of it in water absorbs with its most prominent peak at 1.97 eV, where its cross-section for each volume is 25 μm² per μm³ and ε is −4.6 + 6.1i for the polarisation that absorbs most. By 5 eV that cross-section has risen further, to 40. The sphere's plasmon needs ε₁ near −3.5 and a small ε₂.", "From 1.81 eV to 2.12 eV, ε₁ is negative for one polarisation and positive for another, and that is the widest of several such stretches. But to count as hyperbolic it has to be larger in size than ε₂ in both, and no such range is 0.05 eV wide. Within that stretch it comes nearest at 2.01 eV, where ε is 4.3 + 7.8i along a, 0.68 + 6.7i along b and −3.3 + 5.8i along c."]}, "run_times": {"this_property": ["r²SCAN single point with independent-particle optics (8 atoms, 504 k-points, 73 empty bands, k·p interpolation between the k-points): 59 min on 4 vCPUs (AMD EPYC)."]}}